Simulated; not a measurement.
{"formula": "CsB3O5", "space_group": "P2_12_12_1", "property": "relaxed structure and ground state", "method": {"name": "vdW-DF-cx", "program": "VASP 6.6.1", "in_general": "The crystal is relaxed with density functional theory in VASP, a plane-wave PAW code, using vdW-DF-cx, a nonlocal van der Waals functional, with spin. DFT starts from a learned potential's guess (PET-MAD or PET-OMat) where that lies near the starting structure, and from the starting structure too where the guess goes far. A few collinear magnetic orders are tried wherever a moment survives, and the relaxation keeps the starting symmetry unless such an order lowers it. All this is at 0 K, for perfectly ordered crystals, without zero-point energy, spin–orbit coupling or a Hubbard U. VASP gives the energies, forces and stresses, and our own optimiser moves the atoms and the cell, with the stress corrected for the finite cutoff."}, "values": {"volume_Å3_per_atom": 13.45, "density_g_per_cm3": 3.37, "formation_energy_eV_per_atom": -2.492, "band_gap_eV": 5.66, "least_direct_gap_eV": 5.66, "magnetic_order": "none"}, "structure": {"cell": {"a": 6.225, "b": 8.528, "c": 9.119}, "sites": [["Cs", "4a", 0.0219, 0.24, 0.1303], ["B", "4a", 0.0292, 0.9249, 0.8078], ["B", "4a", 0.0815, 0.1477, 0.6489], ["B", "4a", 0.2282, 0.6283, 0.0311], ["O", "4a", 0.0336, 0.771, 0.767], ["O", "4a", 0.0745, 0.5621, 0.9448], ["O", "4a", 0.1286, 0.4794, 0.595], ["O", "4a", 0.1741, 0.0302, 0.7494], ["O", "4a", 0.259, 0.2151, 0.5614]], "relaxed_in": "vdW-DF-cx", "starting_structure": "a measured one from the Crystallography Open Database", "before_relaxation": {"space_group": "P2_12_12_1", "cell": {"a": 6.213, "b": 8.521, "c": 9.17}, "sites": [["Cs", "4a", 0.0196, 0.2412, 0.1293], ["B", "4a", 0.0288, 0.9247, 0.8051], ["B", "4a", 0.0755, 0.149, 0.6477], ["B", "4a", 0.2342, 0.629, 0.0306], ["O", "4a", 0.0376, 0.772, 0.7672], ["O", "4a", 0.0857, 0.5656, 0.9435], ["O", "4a", 0.127, 0.4786, 0.5974], ["O", "4a", 0.1679, 0.0306, 0.7449], ["O", "4a", 0.248, 0.2147, 0.5589]]}}, "measured": ["Measured at an unlisted temperature: a = 6.213 Å, b = 8.521 Å and c = 9.170 Å (Krogh-Moe, Acta Crystallographica B, 1974; COD 2105428). The relaxed volume is 0.3% smaller. In the measured cell, the relaxed fractional coordinates put every atom within 0.08 Å of its measured place."], "notes_on_the_results": {"notes": ["Relaxed CsB₃O₅: space group P2_12_12_1, 36 atoms in the primitive cell, 13.45 Å³ per atom, 3.37 g/cm³", "Neighbours: Cs has 9 O at 3.04 to 3.68 Å [1 more O at 3.86 Å]. B1 and B3 have 3 O at 1.36 to 1.41 Å. B2 has 4 O (2 at 1.48 and 2 at 1.49 Å). O1 has 2 B at 1.36 and 1.49 Å (122° apart) and 3 Cs (1 at 3.04, 1 at 3.65 and 1 at 3.68 Å). O2 and O5 have 2 B at 1.36 to 1.49 Å (122 to 126° apart) and 1 Cs at 3.24 to 3.28 Å. O3 and O4 have 2 B at 1.38 to 1.48 Å (115 to 119° apart) and 2 Cs at 3.12 to 3.25 Å. The shortest Cs–B distance is 3.52 Å and Cs–Cs 3.92 Å.", "Formation energy: −2.492 eV per atom, from bcc Cs (space group Im-3m), α-rhombohedral B (space group R-3m) and O₂ molecules.", "Magnetism: no moments survive from a start with parallel spins.", "Band gap (vdW-DF-cx): 5.66 eV, direct, at Γ."]}, "run_times": {"this_calculation": ["The learned potential PET-MAD, first guess at the structure, which DFT may not use (36 atoms): 16 s on 4 vCPUs (Intel Xeon).", "VASP, vdW-DF-cx single point, 2 runs (36 atoms): 3.1 min (12 k-points, spin-polarised, light settings) and 3.8 min (54 k-points) on 32 vCPUs (AMD EPYC).", "The learned potential PET-OMat, finite-difference Hessian to precondition DFT's relaxation (36 atoms): 12 s on 4 vCPUs (Intel Xeon).", "VASP, vdW-DF-cx relaxation (36 atoms, 12 k-points, 4 steps): 5.5 min on 32 vCPUs (AMD EPYC).", "VASP, vdW-DF-cx single point with band energies (36 atoms, 24 k-points, bands at 61 k-points): 3.9 min on 32 vCPUs (AMD EPYC).", "Together these used 8.7 vCPU-hours."]}}